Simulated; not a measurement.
{"formula": "WPt4Cu", "space_group": "C2/m", "property": "optical response and colour of a metal", "method": {"name": "r²SCAN", "program": "dft", "known_error": "In our tests on 21 metals, its reflectance near 633 nm missed the measured one by 4 percentage points in the median, but by 19 to 28 in copper, TiN and AuAl₂, and in an earlier test by 38 in VN."}, "notes": ["The spectrum is that of independent particles, without local fields or spin–orbit coupling. The free electrons' damping isn't calculated, but taken as 0.1 eV. The transitions between bands are smeared by 0.1 eV, and their lifetimes, which would smooth peaks and dips, are left out.", "A reflectance is a flat surface's at normal incidence, and the colour is that of its mirror reflection in daylight. They and ε are means over polarisations. The film is free-standing and has that mean ε, and the sunlight is AM1.5G. The sphere is far smaller than the wavelength, and a value for a range is a mean over photon energy. The dip is the lowest clear local minimum from 390 to 750 nm, and its place is only rough.", "The lowest plasmon is taken as the first energy at which ε₁ rises through zero with an ε₂ under 2, or under 5 if that zero is sharp."], "values": {"unscreened_plasma_energy_of_free_electrons_eV": 6.03, "least_unscreened_plasma_energy_over_polarisations_eV": 4.09, "polarisation_of_plasmon_and_onset": "in the direction in which the crystal conducts best", "lowest_plasmon_eV": null, "interband_onset_eV": null, "reflectance_percent": {"450 nm": 62, "550 nm": 60, "633 nm": 63, "650 nm": 64}, "permittivity_at_633_nm": {"ε1": -5.6, "ε2": 26}, "dip_in_reflectance": {"wavelength_nm": 500, "reflectance_percent": 59}, "interband_ε2": {"0.5 eV": 90, "0.75 eV": 61, "1 eV": 54, "1.25 eV": 42, "1.5 eV": 35, "2 eV": 25, "3 eV": 21, "5 eV": 7.5}, "plasmonic_quality_−ε1/ε2_at_633_nm": 0.22, "colour_CIELAB": {"L*": 82, "a*": 2, "b*": -1, "C*": 2}, "sunlight_absorbed_by_an_opaque_piece_percent": 32, "daylight_through_a_10_nm_film_percent": 16, "width_of_hyperbolic_range_eV": 0.0, "absorption_of_a_small_sphere_in_water_um2_per_um3": {"400 to 700 nm": 11, "700 to 1350 nm": 3.2}, "mean_interband_ε2_from_800_to_2500_nm": 53}, "structure": {"cell": {"a": 11.967, "b": 2.754, "c": 5.518, "beta": 103.06}, "sites": [["W", "2a", 0, 0, 0], ["Pt", "4i", 0.342, 0, 0.1728], ["Pt", "4i", 0.3422, 0, 0.6675], ["Cu", "2c", 0, 0, 0.5]], "relaxed_in": "r²SCAN", "starting_structure": "a calculated one from the Alexandria database"}, "ground_state": {"method": "r²SCAN", "program": "dft", "energy_above_hull_meV_per_atom": 58, "magnetic_order": "none"}, "notes_on_the_results": {"notes": ["The free electrons' plasma energy is 6.03 eV (8.0 along b, 5.3 at 3° from c and 4.1 nearly perpendicular to the bc plane). The plasmon is given for light polarised in the direction in which the crystal conducts best. That polarisation's ε₁ first rises through zero at 13.11 eV, but with an ε₂ of 2.3 that is too damped to count as a plasmon. With such a loss a zero counts only if its width is under a fifth of its energy, and this one's width is 11.25 eV. That polarisation has no plasmon up to 24 eV.", "For light polarised in the direction in which the crystal conducts best, the ε₂ of the transitions between bands is already over 1 at 0.3 eV, the lowest energy that is looked at, so no onset is given.", "At 633 nm, by axis, ε is −11 + 18i along b, −8.9 + 30i nearly perpendicular to the ab plane and 3.2 + 29i at 3° from a. Depending on the polarisation, the reflectance runs from 58 to 66%, a contrast of 8 points.", "The absorption of a small sphere of it in water has no strong, clear peak between 0.5 and 5 eV, but rises to 71 μm² per μm³ by 5 eV. The sphere's plasmon needs ε₁ near −3.5 and a small ε₂.", "From 1.83 eV to 2.26 eV, ε₁ is negative for one polarisation and positive for another, and that is the widest of several such stretches. But to count as hyperbolic it has to be larger in size than ε₂ in both, and no such range is 0.05 eV wide. Within that stretch it comes nearest at 2.08 eV, where ε is −7.5 + 18i along b and 4.6 + 31i at 8° from a."]}, "run_times": {"this_property": ["r²SCAN single point with independent-particle optics (6 atoms, 756 k-points, 378-point k-mesh for the optics, 108 bands, k·p interpolation between the k-points): 1.8 min on 4 vCPUs (AMD EPYC)."]}}